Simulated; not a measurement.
{"series": "2 H, at the vacancy that N267 leaves in a stack of Si₃N₄ on the polar faces of Al₀.₂₅Ga₀.₇₅N, and in stacks of the same bonding, by the channel's share of Al", "what_changes": "the channel's share of Al", "about": "These values are gathered from the members' own records, and the series may have further members that aren't given here. A pair of members is compared in the methods that have both. The methods disagree on it if two put it in opposite orders, each by more than any stated margin, and it's otherwise too close to tell if one is within that margin. Signs are counted likewise. A percentage is null where the mean size is within the margin. Agreement between methods doesn't show that they're right.", "quantities": [{"quantity": "the binding energy against the free atoms or radicals, in eV, with the Fermi level at mid-gap in the material that each member names", "methods_and_checks": [{"for": ["0%: a vacancy of N, with GaN"], "about": "Plane-wave PAW DFT, with waves that fade out about a cutoff of 510 eV and end at 561, the one k-point (¼, ¼, ¼) and 0.01 eV of Gaussian smearing. The meta-GGA r²SCAN and the screened hybrid HSE06 each relaxed all the atoms, at a fixed lattice. The learned potential PET-MAD proposed the forms. Each defect is in its lowest held charge, and a group such as OH is whole unless a note says otherwise. A layer's band edges are calculated apart, in the same functional on a k-mesh, and lined up by the potential at its inner atoms. They are the bulk material's, and lack a thin layer's confinement, though a monolayer's are those of the lone sheet. A crystal's have r²SCAN's shift from spin–orbit coupling, which nothing else has, and a glass's lie in the tails of its bands. Against 10 measured activation energies of H₂'s reaction with dangling bonds and of the H's loss, with zero-point terms, HSE06 was 0.35 eV off on average (16% of their size). That missed our marks, but beat predicting no change between like cases. The others' mean misses were: HISS 0.36 eV (17%), r²SCAN 0.39 eV (18%). At the Si and Ge of a channel, its barriers counted from H₂ in the gas were on average 0.33 eV too low (21%), and its energies to free an H atom 0.48 eV too high (18%). Some of the measured barriers count from H₂ dissolved in the oxide, which could move that first error by 0.1 eV (6%) either way. Those are all in Si, SiGe, SiC or SiO₂, and no other material's, passivant's or step's energy was checked. r²SCAN's anharmonic X–H stretches were on average 2.6% from 12 measured ones, some of them on free surfaces. That failed our check, as it did no better between like cases than predicting no change. Against 10 measured levels of dangling bonds at Si and SiC under SiO₂, HSE06 was 0.58 eV off on average (28% of the gap). That failed our check, as it did no better between like cases than predicting no change. On Si its +1/0 levels were on average 0.31 eV too low (28%), and its 0/−1 levels 0.13 eV too high (12%). On SiC those of a C adatom over a second-layer C, which may not be the measured centre, were 2.01 eV too high (62%). On the hollow site, which was tried afterwards, its +1/0 level was 0.43 eV too low (13%), and its 0/−1 level 0.92 eV too high (28%). Against 46 measured levels of main-group defects in bulk crystals, placed in the middle of such stacks' channels, HSE06 gave a value for 43, and was 0.13 eV off on average (7% of the gap). That missed our marks, but beat predicting no change between like cases. Against 24 measured levels of transition metals placed likewise, HSE06 was 0.18 eV off on average (13% of the gap). That passed our check. Against 9 measured levels in insulators, which are less surely assigned, HSE06 gave a value for 7, and was 0.54 eV off on average (8% of the insulator's calculated gap), mostly too low. That missed our marks, but beat predicting no change between like cases. Against 36 measured valence offsets at insulators, HSE06 was 0.73 eV off on average (36% of their size), mostly too low. That missed our marks, but beat predicting no change between like cases. HSE06's isotropic hyperfine couplings were a median of 22% from 9 measured ones. That missed our marks, but beat predicting no change between like cases. For Si₃N₄ on the polar faces of GaN, the HSE06 barrier for holes from amorphous Si₃N₄ into GaN, at its (0001) face, is 0.10 eV (23%) over the median of 4 laboratories' measurements, which span 1.6 eV. For Si₃N₄ on the polar faces of GaN, the HSE06 barrier for holes from GaN into amorphous Si₃N₄, at its (000-1) face, is 0.51 eV (11% of the latter layer's calculated gap) under the median of 2 laboratories' measurements. At the nitride's K centre (a dangling bond on Si with three N behind it), HSE06 had the neutral's spin on that Si, as measured, at 6 of 6 sites, and the measured negative U at 2 of 6 sites (with no value at 1). The mean of its two levels was 1.22 eV too low (27% of the gap). This is no independent check. "}, {"for": ["25%: a vacancy of N, with Al₀.₂₅Ga₀.₇₅N"], "about": "Plane-wave PAW DFT, with waves that fade out about a cutoff of 510 eV and end at 561, the one k-point (¼, ¼, ¼) and 0.01 eV of Gaussian smearing. The meta-GGA r²SCAN and the screened hybrid HSE06 each relaxed all the atoms, at a fixed lattice. The learned potential PET-MAD proposed the forms. Each defect is in its lowest held charge, and a group such as OH is whole unless a note says otherwise. A layer's band edges are calculated apart, in the same functional on a k-mesh, and lined up by the potential at its inner atoms. They are the bulk material's, and lack a thin layer's confinement, though a monolayer's are those of the lone sheet. A crystal's have r²SCAN's shift from spin–orbit coupling, which nothing else has, and a glass's lie in the tails of its bands. Against 10 measured activation energies of H₂'s reaction with dangling bonds and of the H's loss, with zero-point terms, HSE06 was 0.35 eV off on average (16% of their size). That missed our marks, but beat predicting no change between like cases. The others' mean misses were: HISS 0.36 eV (17%), r²SCAN 0.39 eV (18%). At the Si and Ge of a channel, its barriers counted from H₂ in the gas were on average 0.33 eV too low (21%), and its energies to free an H atom 0.48 eV too high (18%). Some of the measured barriers count from H₂ dissolved in the oxide, which could move that first error by 0.1 eV (6%) either way. Those are all in Si, SiGe, SiC or SiO₂, and no other material's, passivant's or step's energy was checked. r²SCAN's anharmonic X–H stretches were on average 2.6% from 12 measured ones, some of them on free surfaces. That failed our check, as it did no better between like cases than predicting no change. Against 10 measured levels of dangling bonds at Si and SiC under SiO₂, HSE06 was 0.58 eV off on average (28% of the gap). That failed our check, as it did no better between like cases than predicting no change. On Si its +1/0 levels were on average 0.31 eV too low (28%), and its 0/−1 levels 0.13 eV too high (12%). On SiC those of a C adatom over a second-layer C, which may not be the measured centre, were 2.01 eV too high (62%). On the hollow site, which was tried afterwards, its +1/0 level was 0.43 eV too low (13%), and its 0/−1 level 0.92 eV too high (28%). Against 46 measured levels of main-group defects in bulk crystals, placed in the middle of such stacks' channels, HSE06 gave a value for 43, and was 0.13 eV off on average (7% of the gap). That missed our marks, but beat predicting no change between like cases. Against 24 measured levels of transition metals placed likewise, HSE06 was 0.18 eV off on average (13% of the gap). That passed our check. Against 9 measured levels in insulators, which are less surely assigned, HSE06 gave a value for 7, and was 0.54 eV off on average (8% of the insulator's calculated gap), mostly too low. That missed our marks, but beat predicting no change between like cases. Against 36 measured valence offsets at insulators, HSE06 was 0.73 eV off on average (36% of their size), mostly too low. That missed our marks, but beat predicting no change between like cases. HSE06's isotropic hyperfine couplings were a median of 22% from 9 measured ones. That missed our marks, but beat predicting no change between like cases. For Si₃N₄ on the polar faces of Al₀.₂₅Ga₀.₇₅N, the HSE06 barrier for holes from Al₀.₂₅Ga₀.₇₅N into amorphous Si₃N₄, at its (0001) face, is 0.83 eV (19% of the latter layer's calculated gap) under one laboratory's measurement. For Si₃N₄ on the polar faces of Al₀.₂₅Ga₀.₇₅N, the HSE06 barrier for electrons from Al₀.₂₅Ga₀.₇₅N into amorphous Si₃N₄, at its (0001) face, is 0.70 eV (94%) over one laboratory's measurement. At the nitride's K centre (a dangling bond on Si with three N behind it), HSE06 had the neutral's spin on that Si, as measured, at 6 of 6 sites, and the measured negative U at 2 of 6 sites (with no value at 1). The mean of its two levels was 1.22 eV too low (27% of the gap). This is no independent check. "}], "members": [{"member": "0%: a vacancy of N, with GaN", "note": "At mid-gap HSE06 has the charge +1 when bare, and +2 with the passivant. In HSE06's charge +5 the passivant has left the vacancy's neighbours, and bonds only to N247 and N268. That charge's energies and levels are those of the open vacancy with the passivant beside it. In HSE06's charge +3 the passivant has left the vacancy's neighbours, and bonds only to N284 and N271. That charge's energies and levels are those of the open vacancy with the passivant beside it. In HSE06's charge +2 the passivant has left the vacancy's neighbours, and bonds only to N284 and N285. That charge's energies and levels are those of the open vacancy with the passivant beside it. In HSE06's charge +1 the passivant has left the vacancy's neighbours, and bonds only to N284 and N285. That charge's energies and levels are those of the open vacancy with the passivant beside it. Bare: In HSE06 these atoms have left their sites in the clean stack, by up to 2.0 Å: in charge +3, +2, +1 and −1, Si213; in charge 0, Si205 and Si213. The energies and levels of such a charge include that rearrangement. Bare: In HSE06's charge +3 the defect's rebonding has left Si227 short of a bond, about 4 Å away and 4.2 Å into the amorphous Si₃N₄ from interface 2, the N face, (000-1), of GaN under Si₃N₄. A carrier on such an atom counts as staying at the defect, but the place given and the model of the images don't follow it there. With the passivant: In HSE06 these atoms have left their sites in the clean stack, by up to 1.9 Å: in charge +3, Si213; in charge +2 and +1, Si205 and Si213. The energies and levels of such a charge include that rearrangement.", "HSE06": 5.61, "HISS": 5.68, "r²SCAN": 5.51}, {"member": "25%: a vacancy of N, with Al₀.₂₅Ga₀.₇₅N", "note": "At mid-gap HSE06 has the charge +1 when bare, and +2 with the passivant. In HSE06's charge +3 the passivant has left the vacancy's neighbours, and bonds only to N271 and N284. That charge's energies and levels are those of the open vacancy with the passivant beside it. In HSE06's charge +2 the passivant has left the vacancy's neighbours, and bonds only to N284 and N285. That charge's energies and levels are those of the open vacancy with the passivant beside it. In HSE06's charge +1 the passivant has left the vacancy's neighbours, and bonds only to N284 and N285. That charge's energies and levels are those of the open vacancy with the passivant beside it. Bare: In HSE06 these atoms have left their sites in the clean stack, by up to 2.3 Å: in charge +3, +2, +1 and −1, Si213; in charge 0, Si205 and Si213. The energies and levels of such a charge include that rearrangement. Bare: In HSE06's charge +3 the defect's rebonding has left Si227 short of a bond, about 4 Å away and 4.2 Å into the amorphous Si₃N₄ from interface 2, the N face, (000-1), of Al₀.₂₅Ga₀.₇₅N under Si₃N₄. A carrier on such an atom counts as staying at the defect, but the place given and the model of the images don't follow it there. With the passivant: In HSE06 these atoms have left their sites in the clean stack, by up to 1.9 Å: in charge +3, Si213; in charge +2 and +1, Si205 and Si213; in charge 0 and −1, Si205, Si213, Si224 and Si234. The energies and levels of such a charge include that rearrangement. With the passivant: In HSE06's charge 0 and −1 the defect's rebonding has left Si224 short of a bond, about 4 Å away and 2.6 Å into the amorphous Si₃N₄ from interface 2, the N face, (000-1), of Al₀.₂₅Ga₀.₇₅N under Si₃N₄. In charge 0 an unpaired electron is centred there. A carrier on such an atom counts as staying at the defect, but the place given and the model of the images don't follow it there. ", "HSE06": 5.54, "HISS": 5.62, "r²SCAN": 5.43}], "agreement": {"margin": 0.05, "all methods": {"on_each_member's_sign": {"agree": 2, "disagree": 0}, "on_each_pair's_order": {"agree": 1, "disagree": 0}}, "HISS against HSE06": {"on_each_member's_sign": {"agree": 2, "disagree": 0}, "on_each_pair's_order": {"agree": 1, "disagree": 0}, "mean_difference": 0.075, "mean_absolute_difference_as_percent_of_the_mean_size": 1.3, "mean_absolute_difference_in_changes_between_members_as_percent_of_their_mean_size": 14.3}, "r²SCAN against HSE06": {"on_each_member's_sign": {"agree": 2, "disagree": 0}, "on_each_pair's_order": {"agree": 1, "disagree": 0}, "mean_difference": -0.105, "mean_absolute_difference_as_percent_of_the_mean_size": 1.9, "mean_absolute_difference_in_changes_between_members_as_percent_of_their_mean_size": 14.3}}}, {"quantity": "the energy that passivation takes up, in eV, with atoms exchanged with their elements and the Fermi level at mid-gap in the material that each member names", "methods_and_checks": [{"for": ["0%: a vacancy of N, with GaN"], "about": "Plane-wave PAW DFT, with waves that fade out about a cutoff of 510 eV and end at 561, the one k-point (¼, ¼, ¼) and 0.01 eV of Gaussian smearing. The meta-GGA r²SCAN and the screened hybrid HSE06 each relaxed all the atoms, at a fixed lattice. The learned potential PET-MAD proposed the forms. Each defect is in its lowest held charge, and a group such as OH is whole unless a note says otherwise. A layer's band edges are calculated apart, in the same functional on a k-mesh, and lined up by the potential at its inner atoms. They are the bulk material's, and lack a thin layer's confinement, though a monolayer's are those of the lone sheet. A crystal's have r²SCAN's shift from spin–orbit coupling, which nothing else has, and a glass's lie in the tails of its bands. Against 10 measured activation energies of H₂'s reaction with dangling bonds and of the H's loss, with zero-point terms, HSE06 was 0.35 eV off on average (16% of their size). That missed our marks, but beat predicting no change between like cases. The others' mean misses were: HISS 0.36 eV (17%), r²SCAN 0.39 eV (18%). At the Si and Ge of a channel, its barriers counted from H₂ in the gas were on average 0.33 eV too low (21%), and its energies to free an H atom 0.48 eV too high (18%). Some of the measured barriers count from H₂ dissolved in the oxide, which could move that first error by 0.1 eV (6%) either way. Those are all in Si, SiGe, SiC or SiO₂, and no other material's, passivant's or step's energy was checked. r²SCAN's anharmonic X–H stretches were on average 2.6% from 12 measured ones, some of them on free surfaces. That failed our check, as it did no better between like cases than predicting no change. Against 10 measured levels of dangling bonds at Si and SiC under SiO₂, HSE06 was 0.58 eV off on average (28% of the gap). That failed our check, as it did no better between like cases than predicting no change. On Si its +1/0 levels were on average 0.31 eV too low (28%), and its 0/−1 levels 0.13 eV too high (12%). On SiC those of a C adatom over a second-layer C, which may not be the measured centre, were 2.01 eV too high (62%). On the hollow site, which was tried afterwards, its +1/0 level was 0.43 eV too low (13%), and its 0/−1 level 0.92 eV too high (28%). Against 46 measured levels of main-group defects in bulk crystals, placed in the middle of such stacks' channels, HSE06 gave a value for 43, and was 0.13 eV off on average (7% of the gap). That missed our marks, but beat predicting no change between like cases. Against 24 measured levels of transition metals placed likewise, HSE06 was 0.18 eV off on average (13% of the gap). That passed our check. Against 9 measured levels in insulators, which are less surely assigned, HSE06 gave a value for 7, and was 0.54 eV off on average (8% of the insulator's calculated gap), mostly too low. That missed our marks, but beat predicting no change between like cases. Against 36 measured valence offsets at insulators, HSE06 was 0.73 eV off on average (36% of their size), mostly too low. That missed our marks, but beat predicting no change between like cases. HSE06's isotropic hyperfine couplings were a median of 22% from 9 measured ones. That missed our marks, but beat predicting no change between like cases. For Si₃N₄ on the polar faces of GaN, the HSE06 barrier for holes from amorphous Si₃N₄ into GaN, at its (0001) face, is 0.10 eV (23%) over the median of 4 laboratories' measurements, which span 1.6 eV. For Si₃N₄ on the polar faces of GaN, the HSE06 barrier for holes from GaN into amorphous Si₃N₄, at its (000-1) face, is 0.51 eV (11% of the latter layer's calculated gap) under the median of 2 laboratories' measurements. At the nitride's K centre (a dangling bond on Si with three N behind it), HSE06 had the neutral's spin on that Si, as measured, at 6 of 6 sites, and the measured negative U at 2 of 6 sites (with no value at 1). The mean of its two levels was 1.22 eV too low (27% of the gap). This is no independent check. "}, {"for": ["25%: a vacancy of N, with Al₀.₂₅Ga₀.₇₅N"], "about": "Plane-wave PAW DFT, with waves that fade out about a cutoff of 510 eV and end at 561, the one k-point (¼, ¼, ¼) and 0.01 eV of Gaussian smearing. The meta-GGA r²SCAN and the screened hybrid HSE06 each relaxed all the atoms, at a fixed lattice. The learned potential PET-MAD proposed the forms. Each defect is in its lowest held charge, and a group such as OH is whole unless a note says otherwise. A layer's band edges are calculated apart, in the same functional on a k-mesh, and lined up by the potential at its inner atoms. They are the bulk material's, and lack a thin layer's confinement, though a monolayer's are those of the lone sheet. A crystal's have r²SCAN's shift from spin–orbit coupling, which nothing else has, and a glass's lie in the tails of its bands. Against 10 measured activation energies of H₂'s reaction with dangling bonds and of the H's loss, with zero-point terms, HSE06 was 0.35 eV off on average (16% of their size). That missed our marks, but beat predicting no change between like cases. The others' mean misses were: HISS 0.36 eV (17%), r²SCAN 0.39 eV (18%). At the Si and Ge of a channel, its barriers counted from H₂ in the gas were on average 0.33 eV too low (21%), and its energies to free an H atom 0.48 eV too high (18%). Some of the measured barriers count from H₂ dissolved in the oxide, which could move that first error by 0.1 eV (6%) either way. Those are all in Si, SiGe, SiC or SiO₂, and no other material's, passivant's or step's energy was checked. r²SCAN's anharmonic X–H stretches were on average 2.6% from 12 measured ones, some of them on free surfaces. That failed our check, as it did no better between like cases than predicting no change. Against 10 measured levels of dangling bonds at Si and SiC under SiO₂, HSE06 was 0.58 eV off on average (28% of the gap). That failed our check, as it did no better between like cases than predicting no change. On Si its +1/0 levels were on average 0.31 eV too low (28%), and its 0/−1 levels 0.13 eV too high (12%). On SiC those of a C adatom over a second-layer C, which may not be the measured centre, were 2.01 eV too high (62%). On the hollow site, which was tried afterwards, its +1/0 level was 0.43 eV too low (13%), and its 0/−1 level 0.92 eV too high (28%). Against 46 measured levels of main-group defects in bulk crystals, placed in the middle of such stacks' channels, HSE06 gave a value for 43, and was 0.13 eV off on average (7% of the gap). That missed our marks, but beat predicting no change between like cases. Against 24 measured levels of transition metals placed likewise, HSE06 was 0.18 eV off on average (13% of the gap). That passed our check. Against 9 measured levels in insulators, which are less surely assigned, HSE06 gave a value for 7, and was 0.54 eV off on average (8% of the insulator's calculated gap), mostly too low. That missed our marks, but beat predicting no change between like cases. Against 36 measured valence offsets at insulators, HSE06 was 0.73 eV off on average (36% of their size), mostly too low. That missed our marks, but beat predicting no change between like cases. HSE06's isotropic hyperfine couplings were a median of 22% from 9 measured ones. That missed our marks, but beat predicting no change between like cases. For Si₃N₄ on the polar faces of Al₀.₂₅Ga₀.₇₅N, the HSE06 barrier for holes from Al₀.₂₅Ga₀.₇₅N into amorphous Si₃N₄, at its (0001) face, is 0.83 eV (19% of the latter layer's calculated gap) under one laboratory's measurement. For Si₃N₄ on the polar faces of Al₀.₂₅Ga₀.₇₅N, the HSE06 barrier for electrons from Al₀.₂₅Ga₀.₇₅N into amorphous Si₃N₄, at its (0001) face, is 0.70 eV (94%) over one laboratory's measurement. At the nitride's K centre (a dangling bond on Si with three N behind it), HSE06 had the neutral's spin on that Si, as measured, at 6 of 6 sites, and the measured negative U at 2 of 6 sites (with no value at 1). The mean of its two levels was 1.22 eV too low (27% of the gap). This is no independent check. "}], "members": [{"member": "0%: a vacancy of N, with GaN", "note": "At mid-gap HSE06 has the charge +1 when bare, and +2 with the passivant. In HSE06's charge +5 the passivant has left the vacancy's neighbours, and bonds only to N247 and N268. That charge's energies and levels are those of the open vacancy with the passivant beside it. In HSE06's charge +3 the passivant has left the vacancy's neighbours, and bonds only to N284 and N271. That charge's energies and levels are those of the open vacancy with the passivant beside it. In HSE06's charge +2 the passivant has left the vacancy's neighbours, and bonds only to N284 and N285. That charge's energies and levels are those of the open vacancy with the passivant beside it. In HSE06's charge +1 the passivant has left the vacancy's neighbours, and bonds only to N284 and N285. That charge's energies and levels are those of the open vacancy with the passivant beside it. Bare: In HSE06 these atoms have left their sites in the clean stack, by up to 2.0 Å: in charge +3, +2, +1 and −1, Si213; in charge 0, Si205 and Si213. The energies and levels of such a charge include that rearrangement. Bare: In HSE06's charge +3 the defect's rebonding has left Si227 short of a bond, about 4 Å away and 4.2 Å into the amorphous Si₃N₄ from interface 2, the N face, (000-1), of GaN under Si₃N₄. A carrier on such an atom counts as staying at the defect, but the place given and the model of the images don't follow it there. With the passivant: In HSE06 these atoms have left their sites in the clean stack, by up to 1.9 Å: in charge +3, Si213; in charge +2 and +1, Si205 and Si213. The energies and levels of such a charge include that rearrangement.", "HSE06": -1.08, "HISS": -1.15, "r²SCAN": -0.85}, {"member": "25%: a vacancy of N, with Al₀.₂₅Ga₀.₇₅N", "note": "At mid-gap HSE06 has the charge +1 when bare, and +2 with the passivant. In HSE06's charge +3 the passivant has left the vacancy's neighbours, and bonds only to N271 and N284. That charge's energies and levels are those of the open vacancy with the passivant beside it. In HSE06's charge +2 the passivant has left the vacancy's neighbours, and bonds only to N284 and N285. That charge's energies and levels are those of the open vacancy with the passivant beside it. In HSE06's charge +1 the passivant has left the vacancy's neighbours, and bonds only to N284 and N285. That charge's energies and levels are those of the open vacancy with the passivant beside it. Bare: In HSE06 these atoms have left their sites in the clean stack, by up to 2.3 Å: in charge +3, +2, +1 and −1, Si213; in charge 0, Si205 and Si213. The energies and levels of such a charge include that rearrangement. Bare: In HSE06's charge +3 the defect's rebonding has left Si227 short of a bond, about 4 Å away and 4.2 Å into the amorphous Si₃N₄ from interface 2, the N face, (000-1), of Al₀.₂₅Ga₀.₇₅N under Si₃N₄. A carrier on such an atom counts as staying at the defect, but the place given and the model of the images don't follow it there. With the passivant: In HSE06 these atoms have left their sites in the clean stack, by up to 1.9 Å: in charge +3, Si213; in charge +2 and +1, Si205 and Si213; in charge 0 and −1, Si205, Si213, Si224 and Si234. The energies and levels of such a charge include that rearrangement. With the passivant: In HSE06's charge 0 and −1 the defect's rebonding has left Si224 short of a bond, about 4 Å away and 2.6 Å into the amorphous Si₃N₄ from interface 2, the N face, (000-1), of Al₀.₂₅Ga₀.₇₅N under Si₃N₄. In charge 0 an unpaired electron is centred there. A carrier on such an atom counts as staying at the defect, but the place given and the model of the images don't follow it there. ", "HSE06": -1.01, "HISS": -1.1, "r²SCAN": -0.76}], "agreement": {"margin": 0.05, "all methods": {"on_each_member's_sign": {"agree": 2, "disagree": 0}, "on_each_pair's_order": {"agree": 0, "disagree": 0, "too_close_to_tell": 1}}, "HISS against HSE06": {"on_each_member's_sign": {"agree": 2, "disagree": 0}, "on_each_pair's_order": {"agree": 0, "disagree": 0, "too_close_to_tell": 1}, "mean_difference": -0.08, "mean_absolute_difference_as_percent_of_the_mean_size": 7.7, "mean_absolute_difference_in_changes_between_members_as_percent_of_their_mean_size": 28.6}, "r²SCAN against HSE06": {"on_each_member's_sign": {"agree": 2, "disagree": 0}, "on_each_pair's_order": {"agree": 1, "disagree": 0}, "mean_difference": 0.24, "mean_absolute_difference_as_percent_of_the_mean_size": 23.0, "mean_absolute_difference_in_changes_between_members_as_percent_of_their_mean_size": 28.6}}}, {"quantity": "the level +3/+2 with the passivant, in eV over the valence edge of the material that each member names", "methods_and_checks": [{"for": ["0%: a vacancy of N, with GaN"], "about": "Plane-wave PAW DFT, with waves that fade out about a cutoff of 510 eV and end at 561, the one k-point (¼, ¼, ¼) and 0.01 eV of Gaussian smearing. The meta-GGA r²SCAN and the screened hybrid HSE06 each relaxed all the atoms, at a fixed lattice. The learned potential PET-MAD proposed the forms. Each defect is in its lowest held charge, and a group such as OH is whole unless a note says otherwise. A layer's band edges are calculated apart, in the same functional on a k-mesh, and lined up by the potential at its inner atoms. They are the bulk material's, and lack a thin layer's confinement, though a monolayer's are those of the lone sheet. A crystal's have r²SCAN's shift from spin–orbit coupling, which nothing else has, and a glass's lie in the tails of its bands. Against 10 measured activation energies of H₂'s reaction with dangling bonds and of the H's loss, with zero-point terms, HSE06 was 0.35 eV off on average (16% of their size). That missed our marks, but beat predicting no change between like cases. The others' mean misses were: HISS 0.36 eV (17%), r²SCAN 0.39 eV (18%). At the Si and Ge of a channel, its barriers counted from H₂ in the gas were on average 0.33 eV too low (21%), and its energies to free an H atom 0.48 eV too high (18%). Some of the measured barriers count from H₂ dissolved in the oxide, which could move that first error by 0.1 eV (6%) either way. Those are all in Si, SiGe, SiC or SiO₂, and no other material's, passivant's or step's energy was checked. r²SCAN's anharmonic X–H stretches were on average 2.6% from 12 measured ones, some of them on free surfaces. That failed our check, as it did no better between like cases than predicting no change. Against 10 measured levels of dangling bonds at Si and SiC under SiO₂, HSE06 was 0.58 eV off on average (28% of the gap). That failed our check, as it did no better between like cases than predicting no change. On Si its +1/0 levels were on average 0.31 eV too low (28%), and its 0/−1 levels 0.13 eV too high (12%). On SiC those of a C adatom over a second-layer C, which may not be the measured centre, were 2.01 eV too high (62%). On the hollow site, which was tried afterwards, its +1/0 level was 0.43 eV too low (13%), and its 0/−1 level 0.92 eV too high (28%). Against 46 measured levels of main-group defects in bulk crystals, placed in the middle of such stacks' channels, HSE06 gave a value for 43, and was 0.13 eV off on average (7% of the gap). That missed our marks, but beat predicting no change between like cases. Against 24 measured levels of transition metals placed likewise, HSE06 was 0.18 eV off on average (13% of the gap). That passed our check. Against 9 measured levels in insulators, which are less surely assigned, HSE06 gave a value for 7, and was 0.54 eV off on average (8% of the insulator's calculated gap), mostly too low. That missed our marks, but beat predicting no change between like cases. Against 36 measured valence offsets at insulators, HSE06 was 0.73 eV off on average (36% of their size), mostly too low. That missed our marks, but beat predicting no change between like cases. HSE06's isotropic hyperfine couplings were a median of 22% from 9 measured ones. That missed our marks, but beat predicting no change between like cases. For Si₃N₄ on the polar faces of GaN, the HSE06 barrier for holes from amorphous Si₃N₄ into GaN, at its (0001) face, is 0.10 eV (23%) over the median of 4 laboratories' measurements, which span 1.6 eV. For Si₃N₄ on the polar faces of GaN, the HSE06 barrier for holes from GaN into amorphous Si₃N₄, at its (000-1) face, is 0.51 eV (11% of the latter layer's calculated gap) under the median of 2 laboratories' measurements. At the nitride's K centre (a dangling bond on Si with three N behind it), HSE06 had the neutral's spin on that Si, as measured, at 6 of 6 sites, and the measured negative U at 2 of 6 sites (with no value at 1). The mean of its two levels was 1.22 eV too low (27% of the gap). This is no independent check. "}, {"for": ["25%: a vacancy of N, with Al₀.₂₅Ga₀.₇₅N"], "about": "Plane-wave PAW DFT, with waves that fade out about a cutoff of 510 eV and end at 561, the one k-point (¼, ¼, ¼) and 0.01 eV of Gaussian smearing. The meta-GGA r²SCAN and the screened hybrid HSE06 each relaxed all the atoms, at a fixed lattice. The learned potential PET-MAD proposed the forms. Each defect is in its lowest held charge, and a group such as OH is whole unless a note says otherwise. A layer's band edges are calculated apart, in the same functional on a k-mesh, and lined up by the potential at its inner atoms. They are the bulk material's, and lack a thin layer's confinement, though a monolayer's are those of the lone sheet. A crystal's have r²SCAN's shift from spin–orbit coupling, which nothing else has, and a glass's lie in the tails of its bands. Against 10 measured activation energies of H₂'s reaction with dangling bonds and of the H's loss, with zero-point terms, HSE06 was 0.35 eV off on average (16% of their size). That missed our marks, but beat predicting no change between like cases. The others' mean misses were: HISS 0.36 eV (17%), r²SCAN 0.39 eV (18%). At the Si and Ge of a channel, its barriers counted from H₂ in the gas were on average 0.33 eV too low (21%), and its energies to free an H atom 0.48 eV too high (18%). Some of the measured barriers count from H₂ dissolved in the oxide, which could move that first error by 0.1 eV (6%) either way. Those are all in Si, SiGe, SiC or SiO₂, and no other material's, passivant's or step's energy was checked. r²SCAN's anharmonic X–H stretches were on average 2.6% from 12 measured ones, some of them on free surfaces. That failed our check, as it did no better between like cases than predicting no change. Against 10 measured levels of dangling bonds at Si and SiC under SiO₂, HSE06 was 0.58 eV off on average (28% of the gap). That failed our check, as it did no better between like cases than predicting no change. On Si its +1/0 levels were on average 0.31 eV too low (28%), and its 0/−1 levels 0.13 eV too high (12%). On SiC those of a C adatom over a second-layer C, which may not be the measured centre, were 2.01 eV too high (62%). On the hollow site, which was tried afterwards, its +1/0 level was 0.43 eV too low (13%), and its 0/−1 level 0.92 eV too high (28%). Against 46 measured levels of main-group defects in bulk crystals, placed in the middle of such stacks' channels, HSE06 gave a value for 43, and was 0.13 eV off on average (7% of the gap). That missed our marks, but beat predicting no change between like cases. Against 24 measured levels of transition metals placed likewise, HSE06 was 0.18 eV off on average (13% of the gap). That passed our check. Against 9 measured levels in insulators, which are less surely assigned, HSE06 gave a value for 7, and was 0.54 eV off on average (8% of the insulator's calculated gap), mostly too low. That missed our marks, but beat predicting no change between like cases. Against 36 measured valence offsets at insulators, HSE06 was 0.73 eV off on average (36% of their size), mostly too low. That missed our marks, but beat predicting no change between like cases. HSE06's isotropic hyperfine couplings were a median of 22% from 9 measured ones. That missed our marks, but beat predicting no change between like cases. For Si₃N₄ on the polar faces of Al₀.₂₅Ga₀.₇₅N, the HSE06 barrier for holes from Al₀.₂₅Ga₀.₇₅N into amorphous Si₃N₄, at its (0001) face, is 0.83 eV (19% of the latter layer's calculated gap) under one laboratory's measurement. For Si₃N₄ on the polar faces of Al₀.₂₅Ga₀.₇₅N, the HSE06 barrier for electrons from Al₀.₂₅Ga₀.₇₅N into amorphous Si₃N₄, at its (0001) face, is 0.70 eV (94%) over one laboratory's measurement. At the nitride's K centre (a dangling bond on Si with three N behind it), HSE06 had the neutral's spin on that Si, as measured, at 6 of 6 sites, and the measured negative U at 2 of 6 sites (with no value at 1). The mean of its two levels was 1.22 eV too low (27% of the gap). This is no independent check. "}], "members": [{"member": "0%: a vacancy of N, with GaN", "note": "In HSE06's charge +5 the passivant has left the vacancy's neighbours, and bonds only to N247 and N268. That charge's energies and levels are those of the open vacancy with the passivant beside it. In HSE06's charge +3 the passivant has left the vacancy's neighbours, and bonds only to N284 and N271. That charge's energies and levels are those of the open vacancy with the passivant beside it. In HSE06's charge +2 the passivant has left the vacancy's neighbours, and bonds only to N284 and N285. That charge's energies and levels are those of the open vacancy with the passivant beside it. In HSE06's charge +1 the passivant has left the vacancy's neighbours, and bonds only to N284 and N285. That charge's energies and levels are those of the open vacancy with the passivant beside it. Bare: In HSE06 these atoms have left their sites in the clean stack, by up to 2.0 Å: in charge +3, +2, +1 and −1, Si213; in charge 0, Si205 and Si213. The energies and levels of such a charge include that rearrangement. Bare: In HSE06's charge +3 the defect's rebonding has left Si227 short of a bond, about 4 Å away and 4.2 Å into the amorphous Si₃N₄ from interface 2, the N face, (000-1), of GaN under Si₃N₄. A carrier on such an atom counts as staying at the defect, but the place given and the model of the images don't follow it there. With the passivant: In HSE06 these atoms have left their sites in the clean stack, by up to 1.9 Å: in charge +3, Si213; in charge +2 and +1, Si205 and Si213. The energies and levels of such a charge include that rearrangement.", "HSE06": 1.32, "HISS": 1.68, "TASK": 1.04, "r²SCAN": 0.77}, {"member": "25%: a vacancy of N, with Al₀.₂₅Ga₀.₇₅N", "note": "In HSE06's charge +3 the passivant has left the vacancy's neighbours, and bonds only to N271 and N284. That charge's energies and levels are those of the open vacancy with the passivant beside it. In HSE06's charge +2 the passivant has left the vacancy's neighbours, and bonds only to N284 and N285. That charge's energies and levels are those of the open vacancy with the passivant beside it. In HSE06's charge +1 the passivant has left the vacancy's neighbours, and bonds only to N284 and N285. That charge's energies and levels are those of the open vacancy with the passivant beside it. Bare: In HSE06 these atoms have left their sites in the clean stack, by up to 2.3 Å: in charge +3, +2, +1 and −1, Si213; in charge 0, Si205 and Si213. The energies and levels of such a charge include that rearrangement. Bare: In HSE06's charge +3 the defect's rebonding has left Si227 short of a bond, about 4 Å away and 4.2 Å into the amorphous Si₃N₄ from interface 2, the N face, (000-1), of Al₀.₂₅Ga₀.₇₅N under Si₃N₄. A carrier on such an atom counts as staying at the defect, but the place given and the model of the images don't follow it there. With the passivant: In HSE06 these atoms have left their sites in the clean stack, by up to 1.9 Å: in charge +3, Si213; in charge +2 and +1, Si205 and Si213; in charge 0 and −1, Si205, Si213, Si224 and Si234. The energies and levels of such a charge include that rearrangement. With the passivant: In HSE06's charge 0 and −1 the defect's rebonding has left Si224 short of a bond, about 4 Å away and 2.6 Å into the amorphous Si₃N₄ from interface 2, the N face, (000-1), of Al₀.₂₅Ga₀.₇₅N under Si₃N₄. In charge 0 an unpaired electron is centred there. A carrier on such an atom counts as staying at the defect, but the place given and the model of the images don't follow it there. ", "HSE06": 1.42, "HISS": 1.79, "TASK": 1.13, "r²SCAN": 0.87}], "agreement": {"margin": 0.05, "HISS against HSE06": {"on_each_member's_sign": {"agree": 2, "disagree": 0}, "on_each_pair's_order": {"agree": 1, "disagree": 0}, "mean_difference": 0.365, "mean_absolute_difference_as_percent_of_the_mean_size": 26.6, "mean_absolute_difference_in_changes_between_members_as_percent_of_their_mean_size": 10.0}, "TASK against HSE06": {"on_each_member's_sign": {"agree": 2, "disagree": 0}, "on_each_pair's_order": {"agree": 1, "disagree": 0}, "mean_difference": -0.285, "mean_absolute_difference_as_percent_of_the_mean_size": 20.8, "mean_absolute_difference_in_changes_between_members_as_percent_of_their_mean_size": 10.0}, "r²SCAN against HSE06": {"on_each_member's_sign": {"agree": 2, "disagree": 0}, "on_each_pair's_order": {"agree": 1, "disagree": 0}, "mean_difference": -0.55, "mean_absolute_difference_as_percent_of_the_mean_size": 40.1, "mean_absolute_difference_in_changes_between_members_as_percent_of_their_mean_size": 0.0}}}, {"quantity": "the level +2/+1 with the passivant, in eV over the valence edge of the material that each member names", "methods_and_checks": [{"for": ["0%: a vacancy of N, with GaN"], "about": "Plane-wave PAW DFT, with waves that fade out about a cutoff of 510 eV and end at 561, the one k-point (¼, ¼, ¼) and 0.01 eV of Gaussian smearing. The meta-GGA r²SCAN and the screened hybrid HSE06 each relaxed all the atoms, at a fixed lattice. The learned potential PET-MAD proposed the forms. Each defect is in its lowest held charge, and a group such as OH is whole unless a note says otherwise. A layer's band edges are calculated apart, in the same functional on a k-mesh, and lined up by the potential at its inner atoms. They are the bulk material's, and lack a thin layer's confinement, though a monolayer's are those of the lone sheet. A crystal's have r²SCAN's shift from spin–orbit coupling, which nothing else has, and a glass's lie in the tails of its bands. Against 10 measured activation energies of H₂'s reaction with dangling bonds and of the H's loss, with zero-point terms, HSE06 was 0.35 eV off on average (16% of their size). That missed our marks, but beat predicting no change between like cases. The others' mean misses were: HISS 0.36 eV (17%), r²SCAN 0.39 eV (18%). At the Si and Ge of a channel, its barriers counted from H₂ in the gas were on average 0.33 eV too low (21%), and its energies to free an H atom 0.48 eV too high (18%). Some of the measured barriers count from H₂ dissolved in the oxide, which could move that first error by 0.1 eV (6%) either way. Those are all in Si, SiGe, SiC or SiO₂, and no other material's, passivant's or step's energy was checked. r²SCAN's anharmonic X–H stretches were on average 2.6% from 12 measured ones, some of them on free surfaces. That failed our check, as it did no better between like cases than predicting no change. Against 10 measured levels of dangling bonds at Si and SiC under SiO₂, HSE06 was 0.58 eV off on average (28% of the gap). That failed our check, as it did no better between like cases than predicting no change. On Si its +1/0 levels were on average 0.31 eV too low (28%), and its 0/−1 levels 0.13 eV too high (12%). On SiC those of a C adatom over a second-layer C, which may not be the measured centre, were 2.01 eV too high (62%). On the hollow site, which was tried afterwards, its +1/0 level was 0.43 eV too low (13%), and its 0/−1 level 0.92 eV too high (28%). Against 46 measured levels of main-group defects in bulk crystals, placed in the middle of such stacks' channels, HSE06 gave a value for 43, and was 0.13 eV off on average (7% of the gap). That missed our marks, but beat predicting no change between like cases. Against 24 measured levels of transition metals placed likewise, HSE06 was 0.18 eV off on average (13% of the gap). That passed our check. Against 9 measured levels in insulators, which are less surely assigned, HSE06 gave a value for 7, and was 0.54 eV off on average (8% of the insulator's calculated gap), mostly too low. That missed our marks, but beat predicting no change between like cases. Against 36 measured valence offsets at insulators, HSE06 was 0.73 eV off on average (36% of their size), mostly too low. That missed our marks, but beat predicting no change between like cases. HSE06's isotropic hyperfine couplings were a median of 22% from 9 measured ones. That missed our marks, but beat predicting no change between like cases. For Si₃N₄ on the polar faces of GaN, the HSE06 barrier for holes from amorphous Si₃N₄ into GaN, at its (0001) face, is 0.10 eV (23%) over the median of 4 laboratories' measurements, which span 1.6 eV. For Si₃N₄ on the polar faces of GaN, the HSE06 barrier for holes from GaN into amorphous Si₃N₄, at its (000-1) face, is 0.51 eV (11% of the latter layer's calculated gap) under the median of 2 laboratories' measurements. At the nitride's K centre (a dangling bond on Si with three N behind it), HSE06 had the neutral's spin on that Si, as measured, at 6 of 6 sites, and the measured negative U at 2 of 6 sites (with no value at 1). The mean of its two levels was 1.22 eV too low (27% of the gap). This is no independent check. "}, {"for": ["25%: a vacancy of N, with Al₀.₂₅Ga₀.₇₅N"], "about": "Plane-wave PAW DFT, with waves that fade out about a cutoff of 510 eV and end at 561, the one k-point (¼, ¼, ¼) and 0.01 eV of Gaussian smearing. The meta-GGA r²SCAN and the screened hybrid HSE06 each relaxed all the atoms, at a fixed lattice. The learned potential PET-MAD proposed the forms. Each defect is in its lowest held charge, and a group such as OH is whole unless a note says otherwise. A layer's band edges are calculated apart, in the same functional on a k-mesh, and lined up by the potential at its inner atoms. They are the bulk material's, and lack a thin layer's confinement, though a monolayer's are those of the lone sheet. A crystal's have r²SCAN's shift from spin–orbit coupling, which nothing else has, and a glass's lie in the tails of its bands. Against 10 measured activation energies of H₂'s reaction with dangling bonds and of the H's loss, with zero-point terms, HSE06 was 0.35 eV off on average (16% of their size). That missed our marks, but beat predicting no change between like cases. The others' mean misses were: HISS 0.36 eV (17%), r²SCAN 0.39 eV (18%). At the Si and Ge of a channel, its barriers counted from H₂ in the gas were on average 0.33 eV too low (21%), and its energies to free an H atom 0.48 eV too high (18%). Some of the measured barriers count from H₂ dissolved in the oxide, which could move that first error by 0.1 eV (6%) either way. Those are all in Si, SiGe, SiC or SiO₂, and no other material's, passivant's or step's energy was checked. r²SCAN's anharmonic X–H stretches were on average 2.6% from 12 measured ones, some of them on free surfaces. That failed our check, as it did no better between like cases than predicting no change. Against 10 measured levels of dangling bonds at Si and SiC under SiO₂, HSE06 was 0.58 eV off on average (28% of the gap). That failed our check, as it did no better between like cases than predicting no change. On Si its +1/0 levels were on average 0.31 eV too low (28%), and its 0/−1 levels 0.13 eV too high (12%). On SiC those of a C adatom over a second-layer C, which may not be the measured centre, were 2.01 eV too high (62%). On the hollow site, which was tried afterwards, its +1/0 level was 0.43 eV too low (13%), and its 0/−1 level 0.92 eV too high (28%). Against 46 measured levels of main-group defects in bulk crystals, placed in the middle of such stacks' channels, HSE06 gave a value for 43, and was 0.13 eV off on average (7% of the gap). That missed our marks, but beat predicting no change between like cases. Against 24 measured levels of transition metals placed likewise, HSE06 was 0.18 eV off on average (13% of the gap). That passed our check. Against 9 measured levels in insulators, which are less surely assigned, HSE06 gave a value for 7, and was 0.54 eV off on average (8% of the insulator's calculated gap), mostly too low. That missed our marks, but beat predicting no change between like cases. Against 36 measured valence offsets at insulators, HSE06 was 0.73 eV off on average (36% of their size), mostly too low. That missed our marks, but beat predicting no change between like cases. HSE06's isotropic hyperfine couplings were a median of 22% from 9 measured ones. That missed our marks, but beat predicting no change between like cases. For Si₃N₄ on the polar faces of Al₀.₂₅Ga₀.₇₅N, the HSE06 barrier for holes from Al₀.₂₅Ga₀.₇₅N into amorphous Si₃N₄, at its (0001) face, is 0.83 eV (19% of the latter layer's calculated gap) under one laboratory's measurement. For Si₃N₄ on the polar faces of Al₀.₂₅Ga₀.₇₅N, the HSE06 barrier for electrons from Al₀.₂₅Ga₀.₇₅N into amorphous Si₃N₄, at its (0001) face, is 0.70 eV (94%) over one laboratory's measurement. At the nitride's K centre (a dangling bond on Si with three N behind it), HSE06 had the neutral's spin on that Si, as measured, at 6 of 6 sites, and the measured negative U at 2 of 6 sites (with no value at 1). The mean of its two levels was 1.22 eV too low (27% of the gap). This is no independent check. "}], "members": [{"member": "0%: a vacancy of N, with GaN", "note": "In HSE06's charge +5 the passivant has left the vacancy's neighbours, and bonds only to N247 and N268. That charge's energies and levels are those of the open vacancy with the passivant beside it. In HSE06's charge +3 the passivant has left the vacancy's neighbours, and bonds only to N284 and N271. That charge's energies and levels are those of the open vacancy with the passivant beside it. In HSE06's charge +2 the passivant has left the vacancy's neighbours, and bonds only to N284 and N285. That charge's energies and levels are those of the open vacancy with the passivant beside it. In HSE06's charge +1 the passivant has left the vacancy's neighbours, and bonds only to N284 and N285. That charge's energies and levels are those of the open vacancy with the passivant beside it. Bare: In HSE06 these atoms have left their sites in the clean stack, by up to 2.0 Å: in charge +3, +2, +1 and −1, Si213; in charge 0, Si205 and Si213. The energies and levels of such a charge include that rearrangement. Bare: In HSE06's charge +3 the defect's rebonding has left Si227 short of a bond, about 4 Å away and 4.2 Å into the amorphous Si₃N₄ from interface 2, the N face, (000-1), of GaN under Si₃N₄. A carrier on such an atom counts as staying at the defect, but the place given and the model of the images don't follow it there. With the passivant: In HSE06 these atoms have left their sites in the clean stack, by up to 1.9 Å: in charge +3, Si213; in charge +2 and +1, Si205 and Si213. The energies and levels of such a charge include that rearrangement.", "HSE06": 1.86, "HISS": 2.29, "TASK": 1.59, "r²SCAN": 1.42}, {"member": "25%: a vacancy of N, with Al₀.₂₅Ga₀.₇₅N", "note": "In HSE06's charge +3 the passivant has left the vacancy's neighbours, and bonds only to N271 and N284. That charge's energies and levels are those of the open vacancy with the passivant beside it. In HSE06's charge +2 the passivant has left the vacancy's neighbours, and bonds only to N284 and N285. That charge's energies and levels are those of the open vacancy with the passivant beside it. In HSE06's charge +1 the passivant has left the vacancy's neighbours, and bonds only to N284 and N285. That charge's energies and levels are those of the open vacancy with the passivant beside it. Bare: In HSE06 these atoms have left their sites in the clean stack, by up to 2.3 Å: in charge +3, +2, +1 and −1, Si213; in charge 0, Si205 and Si213. The energies and levels of such a charge include that rearrangement. Bare: In HSE06's charge +3 the defect's rebonding has left Si227 short of a bond, about 4 Å away and 4.2 Å into the amorphous Si₃N₄ from interface 2, the N face, (000-1), of Al₀.₂₅Ga₀.₇₅N under Si₃N₄. A carrier on such an atom counts as staying at the defect, but the place given and the model of the images don't follow it there. With the passivant: In HSE06 these atoms have left their sites in the clean stack, by up to 1.9 Å: in charge +3, Si213; in charge +2 and +1, Si205 and Si213; in charge 0 and −1, Si205, Si213, Si224 and Si234. The energies and levels of such a charge include that rearrangement. With the passivant: In HSE06's charge 0 and −1 the defect's rebonding has left Si224 short of a bond, about 4 Å away and 2.6 Å into the amorphous Si₃N₄ from interface 2, the N face, (000-1), of Al₀.₂₅Ga₀.₇₅N under Si₃N₄. In charge 0 an unpaired electron is centred there. A carrier on such an atom counts as staying at the defect, but the place given and the model of the images don't follow it there. ", "HSE06": 2.01, "HISS": 2.47, "TASK": 1.75, "r²SCAN": 1.57}], "agreement": {"margin": 0.05, "HISS against HSE06": {"on_each_member's_sign": {"agree": 2, "disagree": 0}, "on_each_pair's_order": {"agree": 1, "disagree": 0}, "mean_difference": 0.445, "mean_absolute_difference_as_percent_of_the_mean_size": 23.0, "mean_absolute_difference_in_changes_between_members_as_percent_of_their_mean_size": 20.0}, "TASK against HSE06": {"on_each_member's_sign": {"agree": 2, "disagree": 0}, "on_each_pair's_order": {"agree": 1, "disagree": 0}, "mean_difference": -0.265, "mean_absolute_difference_as_percent_of_the_mean_size": 13.7, "mean_absolute_difference_in_changes_between_members_as_percent_of_their_mean_size": 6.7}, "r²SCAN against HSE06": {"on_each_member's_sign": {"agree": 2, "disagree": 0}, "on_each_pair's_order": {"agree": 1, "disagree": 0}, "mean_difference": -0.44, "mean_absolute_difference_as_percent_of_the_mean_size": 22.7, "mean_absolute_difference_in_changes_between_members_as_percent_of_their_mean_size": 0.0}}}]}